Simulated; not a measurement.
{"formula": "CrW2TeO12", "space_group": "P1", "property": "orbital make-up of the electronic states", "method": {"name": "r²SCAN, with Löwdin's projections of the states", "program": "our DFT code", "known_error": "In our tests on 61 crystals, our DFT code and VASP agreed within 0.05 eV on a centre and 1 point on a share nine times in ten, but another choice of orbitals often changes a share by 10 to 60% of itself, and typically moves a centre by 0.1 eV, or by 0.3 for an early metal's d and 0.7 for a metal's p."}, "notes": ["Our DFT code projects the states on free atoms' orbitals, made orthogonal by Löwdin's method, and our own script averages over energy, so counts and shares are approximate.", "A shell's centre is the mean energy of the middle 80% of its filled states, over all its element's atoms, and its marks are the means around their 10% and 90% points. Its count includes its share of the bonds, so a formally empty shell has one too.", "What a shell has below the lowest energy that is counted, as in the 2s bands of N, O and F, is left out, so its count can be short.", "Energies are from the valence-band top, and states are counted down to −12 eV, or −17 for Te 5s. A shell may have gaps between its marks, so its centre is a mean and needn't be a level. Weight in a distant band can pull a mark far out, and the centre too.", "The shares of the highest filled and the lowest empty state are means over any states that are degenerate with them. Those within 0.3 eV can differ, since a flatter band nearby can outweigh that state.", "The rest of the states lies in shells that aren't named, such as most elements' outer s, or in no orbital, as between the atoms. Most metals' empty p shells aren't projected on, so their neighbours' counts and shares take in part of that weight.", "These states are calculated without spin–orbit coupling, which would split Te 5p and W 5d.", "The remaining notes are on the crystal's structure and ground state.", "The gap in r²SCAN is typically 20 to 30% too narrow, by our tests."], "values": {"filled_shells": {"Cr 3d": {"electrons_per_atom": 3.8, "centre_eV": -4.08, "lower_mark_eV": -5.7, "upper_mark_eV": -2.0}, "W 5d": {"electrons_per_atom": 3.1, "centre_eV": -4.11, "lower_mark_eV": -6.3, "upper_mark_eV": -2.1}, "Te 5s": {"electrons_per_atom": 0.6, "centre_eV": -9.97, "lower_mark_eV": -10.3, "upper_mark_eV": -7.7}, "Te 5p": {"electrons_per_atom": 1.2, "centre_eV": -6.0, "lower_mark_eV": -7.0, "upper_mark_eV": -2.7}, "O 2p": {"electrons_per_atom": 4.8, "centre_eV": -2.49, "lower_mark_eV": -5.6, "upper_mark_eV": -0.5}}, "shares_within_0.3_eV_of_the_valence_band_top_percent": {"O 2p": 98, "W 5d": 1, "the rest": 1}, "shares_within_0.3_eV_of_the_conduction_band_bottom_percent": {"Cr 3d": 53, "O 2p": 36, "W 5d": 5, "the rest": 6}, "shares_of_the_highest_filled_state_percent": {"O 2p": 99, "the rest": 1}, "shares_of_the_lowest_empty_state_percent": {"Cr 3d": 55, "O 2p": 33, "W 5d": 6, "the rest": 6}}, "structure": {"cell": {"a": 5.054, "b": 5.268, "c": 7.286, "alpha": 92.97, "beta": 89.99, "gamma": 90.06}, "sites": [["Cr", "1a", 0, 0, 0], ["W", "1a", 0.5105, 0.4973, 0.0346], ["W", "1a", 0.9862, 0.9291, 0.4994], ["Te", "1a", 0.4982, 0.4286, 0.5355], ["O", "1a", 0.1021, 0.9455, 0.7916], ["O", "1a", 0.1861, 0.2337, 0.0779], ["O", "1a", 0.1977, 0.6323, 0.4842], ["O", "1a", 0.298, 0.7519, 0.082], ["O", "1a", 0.2959, 0.1294, 0.4818], ["O", "1a", 0.3933, 0.4275, 0.7869], ["O", "1a", 0.5957, 0.4238, 0.2812], ["O", "1a", 0.699, 0.7305, 0.5848], ["O", "1a", 0.7138, 0.1345, 0.976], ["O", "1a", 0.7995, 0.2264, 0.587], ["O", "1a", 0.8072, 0.6492, 0.9833], ["O", "1a", 0.8957, 0.9336, 0.2707]], "relaxed_in": "r²SCAN", "starting_structure": "a calculated one from the Alexandria database"}, "ground_state": {"method": "r²SCAN", "program": "our DFT code", "energy_above_hull_meV_per_atom": 55, "magnetic_order": "none"}, "run_times": {"this_property": ["Our DFT code, r²SCAN single point with density of states (16 atoms, 100 k-points, 968-point k-mesh for the density of states): 84 s on 16 vCPUs (AMD EPYC)."]}}